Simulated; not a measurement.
{"formula": "Sr2Pd3AuSb4", "space_group": "P-4m2", "property": "Mössbauer parameters", "of": {"nucleus": "121Sb"}, "method": {"name": "r²SCAN", "program": "dft", "known_error": "In our tests its isomer shifts missed 16 measured ones by 0.5 mm/s on average, and its quadrupole couplings missed 83 measured ones of various elements, three of them Sb's, by 10% in the median."}, "notes": ["The parameters are for atoms at rest. Velocities are for the γ ray of 37.13 keV. The coupling is eQVzz, for the ground level's tabulated quadrupole moment Q of −543 mb (Stone, IAEA, INDC(NDS)-0833, 2021). A site's number counts its element's sites in the structure's order.", "The isomer shift is against InSb, from the density at the nucleus by a straight line that is fitted to the measured shifts of 16 sites. In our tests that line put InSb itself at +0.47 mm/s, and not at zero. How well it ranks similar crystals hasn't been tested.", "Spin–orbit coupling is left out, which can move the gradients at and beside Au and Sb. In our tests it moved some heavy elements' by next to nothing, and Bi's in Bi₂Se₃ by over half.", "Where the asymmetry is near 1, the signs and Vzz's axis say little."], "structure": {"cell": {"a": 4.698, "c": 10.849}, "sites": [["Sr", "2g", 0, 0.5, 0.2432], ["Pd", "1a", 0, 0, 0], ["Pd", "2g", 0, 0.5, 0.6239], ["Au", "1b", 0.5, 0.5, 0], ["Sb", "1c", 0.5, 0.5, 0.5], ["Sb", "1d", 0, 0, 0.5], ["Sb", "2g", 0, 0.5, 0.8665]], "relaxed_in": "r²SCAN", "starting_structure": "a calculated one from the Alexandria database"}, "values": {"sites": {"Sb1": {"isomer_shift_mm_per_s": -0.8, "quadrupole_coupling_mm_per_s": 8.42, "Vzz_1e21_V_per_m2": -19.2, "asymmetry": 0, "Vzz_axis": "along c"}, "Sb2": {"isomer_shift_mm_per_s": -0.92, "quadrupole_coupling_mm_per_s": 8.53, "Vzz_1e21_V_per_m2": -19.5, "asymmetry": 0, "Vzz_axis": "along c"}, "Sb3": {"isomer_shift_mm_per_s": 1.02, "quadrupole_coupling_mm_per_s": -2.57, "Vzz_1e21_V_per_m2": 5.86, "asymmetry": 0.84, "Vzz_axis": "at right angles to c"}}, "mean_isomer_shift_mm_per_s": 0.08}, "ground_state": {"method": "r²SCAN", "program": "dft", "energy_above_hull_meV_per_atom": 31, "magnetic_order": "none"}, "notes_on_the_results": {"notes": ["By Löwdin's projections, Sb1's valence shell holds 1.63 s and 3.39 p electrons, of which the p orbital along the axis of Vzz holds 1.28 electrons, and the two across it 1.05 each on average; Sb2's valence shell holds 1.64 s and 3.38 p electrons, of which the p orbital along the axis of Vzz holds 1.28 electrons, and the two across it 1.05 each on average; Sb3's valence shell holds 1.55 s and 3.65 p electrons, of which the p orbital along the axis of Vzz holds 1.22 electrons, and the two across it 1.22 each on average. These counts move charge from anions to cations, so they compare only between sites with like neighbours, and to about 0.03 electron. In our tests such counts followed large changes of a gradient, but not always those of about 10%. In a few test crystals an s electron was worth about −19 mm/s of shift, and a p electron +1."]}, "run_times": {"this_property": ["r²SCAN single point with electric field gradients (10 atoms, 1,620 k-points): 28 s on 16 vCPUs (AMD EPYC).", "r²SCAN single point with electric field gradients (10 atoms, 768 k-points): 74 s on 4 vCPUs (AMD EPYC).", "r²SCAN single point (10 atoms, 384 k-points): 49 s on 4 vCPUs (AMD EPYC).", "Together these used 16 vCPU-minutes."]}}